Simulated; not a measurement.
{"formula": "LaMg2Au2Ge2", "space_group": "R-3m", "property": "Bader charges", "method": {"name": "r²SCAN, with Bader's analysis of the density", "program": "our DFT code", "known_error": "In our tests on over 100 crystals, our DFT code's and VASP's mean charges of an element differed by 0.01 e in the median, and by about 0.3 e at most, in perchlorates, where our DFT code's match a calculation with all the electrons."}, "notes": ["A Bader charge is not an oxidation state: in a salt it's usually smaller, and in an alloy it also counts how the atoms share the space.", "Our own script averages the atoms' charges, and gives any maximum of the density on a bond between two like atoms of a non-metal or metalloid to those atoms.", "Electrons between the atoms, as in an electride, count as an atom's unless the density has a maximum there.", "The values leave out spin–orbit coupling."], "values": {"mean_charges_e": {"La": 1.53, "Mg": 1.58, "Au": -1.55, "Ge": -0.79}, "mean_basin_volumes_Å3": {"La": 23.2, "Mg": 6.1, "Au": 29.0, "Ge": 24.2}}, "structure": {"cell": {"a": 4.443, "c": 24.901}, "sites": [["La", "3a", 0, 0, 0], ["Mg", "6c", 0, 0, 0.139], ["Au", "6c", 0, 0, 0.4355], ["Ge", "6c", 0, 0, 0.2587]], "relaxed_in": "r²SCAN", "starting_structure": "a calculated one from the Alexandria database"}, "ground_state": {"method": "r²SCAN", "program": "our DFT code", "energy_above_hull_meV_per_atom": 47, "magnetic_order": "none"}, "run_times": {"this_property": ["Our DFT code, r²SCAN single point with Bader charges (7 atoms, 722 k-points): 21 s on 4 vCPUs (AMD EPYC)."]}}